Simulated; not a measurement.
{"formula": "KSiH3", "space_group": "Pnma", "property": "Seebeck coefficient against doping and temperature", "of": {"carriers": "holes"}, "method": {"name": "Boltzmann equation at a constant relaxation time, on HSE06's bands with spin–orbit coupling, as our own script fitted them to its levels and r²SCAN's", "program": "The DFT code and BoltzTraP2 26.3.1", "known_error": "In our only tests with gaps over 1 eV in r²SCAN, on three oxides and TiCoSb, whose gaps reach 2.2 eV, it fell short of all 14 measured coefficients, typically by a third. Our checks add no k-points between the lines that a note describes, so a value can occasionally be off by several times what they show, above all where many bands cross near an edge, as in a supercell."}, "notes": ["Each mass is that of one parabolic band with as many holes and the same conductivity or Seebeck coefficient.", "The values without an axis are for grains of all orientations side by side.", "While one sign of carrier conducts, the coefficient depends on how the relaxation time changes with energy, and not on its length. The second set of values has scattering in proportion to the density of states, which in doped crystals missed measurements by more, nearly always falling short, and sometimes had the wrong sign.", "The highest power factor is sought among the dopings of 10¹⁷ to 10²¹ per cm³ that give the coefficient the carriers' own sign, and leave the Fermi level within 0.5 eV of the gap.", "Doping only moves the Fermi level in the static crystal's bands, which is crude at 10²¹ per cm³. Phonon drag and polarons are left out, and whether the crystal can be so doped or so heated isn't calculated.", "The remaining notes are on the crystal's structure and ground state.", "The gap in r²SCAN is typically 20 to 30% too narrow, by our tests."], "structure": {"cell": {"a": 8.761, "b": 5.343, "c": 6.832}, "sites": [["K", "4c", 0.188, 0.25, 0.1529], ["Si", "4c", 0.0463, 0.25, 0.6533], ["H", "4c", 0.3745, 0.25, 0.8051], ["H", "8d", 0.0794, 0.0408, 0.8033]], "relaxed_in": "r²SCAN", "starting_structure": "a measured one from the Crystallography Open Database"}, "values": {"net_doping_per_cm3": [1e+18, 1e+19, 1e+20, 1e+21], "seebeck_coefficient_microvolt_per_K": {"300 K": [651, 453, 257, 74], "600 K": [715, 516, 318, 121], "900 K": [746, 548, 349, 150]}, "seebeck_coefficient_with_scattering_by_density_of_states_microvolt_per_K": {"300 K": [621, 423, 231, 67], "600 K": [695, 497, 299, 106], "900 K": [726, 528, 330, 130]}, "seebeck_coefficient_by_axis_microvolt_per_K": {"a": {"300 K": [626, 428, 233, 74], "600 K": [705, 507, 310, 126], "900 K": [748, 550, 352, 161]}, "b": {"300 K": [669, 470, 273, 81], "600 K": [729, 531, 332, 132], "900 K": [762, 564, 365, 166]}, "c": {"300 K": [645, 447, 251, 69], "600 K": [707, 508, 310, 112], "900 K": [734, 536, 337, 136]}}, "conductivity_over_relaxation_time_1e18_per_ohm_m_s": {"300 K": [0.014, 0.14, 1.5, 17], "600 K": [0.016, 0.16, 1.6, 16], "900 K": [0.015, 0.15, 1.5, 15]}, "conductivity_over_relaxation_time_by_axis_1e18_per_ohm_m_s": {"a": {"300 K": [0.0035, 0.035, 0.34, 3.1], "600 K": [0.0033, 0.033, 0.33, 3.2], "900 K": [0.0032, 0.032, 0.32, 3.1]}, "b": {"300 K": [0.013, 0.14, 1.4, 19], "600 K": [0.017, 0.17, 1.7, 19], "900 K": [0.018, 0.18, 1.8, 18]}, "c": {"300 K": [0.026, 0.26, 2.6, 28], "600 K": [0.027, 0.27, 2.7, 26], "900 K": [0.025, 0.25, 2.5, 23]}}, "fermi_level_below_the_valence_band_top_eV": {"300 K": [-0.13, -0.07, 0.0, 0.12], "600 K": [-0.31, -0.19, -0.06, 0.11], "900 K": [-0.5, -0.32, -0.14, 0.08]}, "conductivity_mass_in_electron_masses": {"300 K": [2.0, 2.0, 1.9, 1.7], "600 K": [1.8, 1.8, 1.8, 1.8], "900 K": [1.8, 1.8, 1.8, 1.9]}, "seebeck_mass_in_electron_masses": {"300 K": [3.4, 3.4, 3.3, 2.5], "600 K": [2.8, 2.8, 2.7, 2.3], "900 K": [2.4, 2.4, 2.3, 2.0]}, "highest_power_factor_over_relaxation_time_1e10_W_per_m_K2_s": {"300 K": 13, "600 K": 26, "900 K": 34}, "doping_at_that_power_factor_per_cm3": {"300 K": 4e+20, "600 K": 6e+20, "900 K": 7e+20}, "seebeck_coefficient_at_that_power_factor_microvolt_per_K": {"300 K": 150, "600 K": 169, "900 K": 176}, "gap_of_these_bands_eV": 3.24}, "ground_state": {"method": "r²SCAN", "program": "dft", "energy_above_hull_meV_per_atom": 40, "magnetic_order": "none"}, "notes_on_the_results": {"notes": ["The bands are r²SCAN's, corrected by a fit to HSE06's own levels at 46 k-points. Near the edges the fit misses a point that is left out of it by about 5 meV, on average.", "The bands have a gap of 3.24 eV, against a gap of 2.70 eV in r²SCAN with spin–orbit coupling.", "Within 0.3 eV of their top, the valence bands have maxima at Γ (one valley) and at the zone-boundary point k = (0.5, 0, 0) (one valley, 0.04 eV lower). Here k is in the reciprocal axes of the conventional cell. Valleys with a barrier of under 15 meV between them count as one. Where two bands cross, the interpolation can make the crossing look like a valley.", "The sums count the calculated bands' states within 1.2 eV of the band edges, with BoltzTraP2's limit on the Fermi function's argument (fd._FD_XMAX) set to 60. For the second set, our script finds the mean squared velocity at each energy in bins of 0.005 meV, on up to eight randomly shifted k-meshes.", "BoltzTraP2 interpolated the bands from 350 k-points that symmetry leaves distinct, and misses further points near the edges by about 3 meV. The crystal's lattice planes lie up to 8.8 Å apart, so each k-point near a band edge was put on a line of 12 across the zone, at right angles to those planes. As a check, the sums were repeated with lines of half as many, and with a Fourier series that is smoother from one line to the next, each time with other random shifts. That changes the given tables of Seebeck coefficients and conductivities by 3% or less, with a coefficient's size taken as at least 86 μV/K and at most 500."]}, "run_times": {"this_property": ["r²SCAN+SOC single point with band energies, 5 runs (20 atoms, 36 k-points): from 4 s (bands at 7 k-points) to 19 s (bands at 87 k-points) on 16 vCPUs, summing to 46 s.", "Gaussian-process model of a hybrid's correction to the bands, 3 runs: 1 s each on 4 vCPUs (Intel Xeon), summing to 3 s.", "HSE06+SOC single point with band energies, 2 runs (20 atoms, 24 k-points, light settings): 46 s (bands at 16 k-points) and 2.0 min (bands at 20 k-points) on 16 vCPUs.", "r²SCAN+SOC single point with band energies, 2 runs (20 atoms, 36 k-points): 26 s (bands at 112 k-points) and 56 s (bands at 113 k-points) on 16 vCPUs (Intel Xeon).", "BoltzTraP2, band interpolation and Boltzmann transport, 3 runs (20 atoms, 10 bands): from 15 s to 22 s (both of those: 350 irreducible k-points) on 4 vCPUs (AMD EPYC), summing to 53 s.", "BoltzTraP2, band interpolation and search for valleys (20 atoms, 10 bands, 131 irreducible k-points): 3 s on 4 vCPUs (AMD EPYC).", "Together these used 82 vCPU-minutes."]}}